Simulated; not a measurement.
{"formula": "RbYO2", "space_group": "R-3m", "property": "point defect", "of": {"defect": "interstitial Rb"}, "method": {"name": "r²SCAN supercell at one k-point, searched from several starting structures in PBEsol, relaxed in VASP, given its energies by single points in our DFT code, corrected for its size, and set against HSE06's band edges", "program": "VASP 6.6.1 for the supercells' structures, with our DFT code for their energies, our DFT code for the band edges and the permittivity, and pydefect 0.10.1 for the correction", "known_error": "This sort of defect wasn't checked systematically, but donors' levels deeper than 0.1 eV were 0.4 eV from measured ones on average, and anion vacancies' 0.6 eV; formation energies were 0.5 eV off for Schottky and Frenkel pairs, nearly all in halides, and a like calculation of neutral oxygen vacancies was 0.8 eV off. All those tests but the oxygen vacancies' had VASP's energies for the supercells, and not our DFT code's. The cells weren't relaxed again in our DFT code, which would usually change the energies only slightly."}, "notes": ["Charges from +1 to −1 were calculated, in a supercell of 48 atoms whose images lie 9.7 Å apart. There, at one mean-value k-point, away from Γ, VASP relaxed six defect structures with PBEsol, and then, with r²SCAN, the best at each charge that the defect held. A relaxation stops, often at its first step in the second functional, once it is predicted to gain under 4 meV more in the first or 8 meV in the second, and that gain is counted. One that runs out of steps may have up to 50 meV left. The size correction (after Kumagai and Oba) uses a static permittivity of 9.9 to 16.1 by axis.", "O₂ is taken as no richer than at 1000 K and 1 bar, and all else is at 0 K.", "Only its likeliest places were calculated, so a lower one may have been missed. Only the nearest neighbours are listed, so longer bonds may be left out. HSE06 often makes so wide a gap too narrow, by a few tenths of an eV or, in the widest, by over 2 eV, so levels may lie further from one edge or both than is given, and one just inside the true gap may be missed. The edges' error also passes into the formation energies of charged states, and of those with a shallow or localised carrier.", "The remaining notes are on the crystal's structure and ground state.", "The gap in r²SCAN is typically 20 to 30% too narrow, by our tests."], "caution": "Some of these results are doubtful; see the notes after them.", "values": {"host_band_gap_eV": 5.16, "stable_charges": [1, 0], "further_charges_may_be_stable": true, "transition_levels": [{"charges": "+1/0", "above_valence_band_eV": null, "below_conduction_band_eV": null}], "formation_energy_with_fermi_level_at_valence_band_top_eV": {"+1": 0.92, "0": null}, "formation_energy_with_fermi_level_in_mid_gap_eV": 3.5, "growth_for_these_energies": {"favours_the_defect": "most", "chemical_potentials_from_elements_at_0_K_eV": {"Rb": 0.0}, "in_equilibrium_with": ["elemental Rb"]}, "opposite_growth": {"chemical_potentials_from_elements_at_0_K_eV": {"Rb": -1.59}, "in_equilibrium_with": ["O₂ gas at 1000 K and 1 bar", "solid Y₂O₃ from the Materials Project"], "adds_to_formation_energy_eV": 1.59}, "unpaired_electrons": {"+1": 0, "0": 1}}, "structure": {"cell": {"a": 3.482, "c": 19.517}, "sites": [["Rb", "3a", 0, 0, 0], ["Y", "3b", 0, 0, 0.5], ["O", "6c", 0, 0, 0.2253]], "relaxed_in": "r²SCAN", "starting_structure": "a calculated one from the Materials Project"}, "ground_state": {"method": "r²SCAN", "program": "our DFT code", "energy_above_hull_meV_per_atom": 0, "magnetic_order": "none"}, "notes_on_the_results": {"notes": ["Aligned by the mean electrostatic potential, HSE06's valence-band top lies 0.74 eV below r²SCAN's, and its conduction-band bottom 0.28 eV above r²SCAN's, whose gap is 4.14 eV with the supercell's settings. Unless it is said below, a deep level stays put while those edges move, so its depth changes by that edge's shift.", "The formation energies and levels are from single points in our DFT code with r²SCAN, at the same k-point, on the structures that VASP relaxed: the perfect cell's and the defect's at charges of +1 and 0, and also as the trapped electron distorts it. The elements' energies are our DFT code's too, as the chemical potentials are. The structures, the spins, the orbitals that decide which states count and the relaxation that follows a capture are VASP's. So are r²SCAN's own gap and band edges above.", "It isn't known whether the defect can turn negative.", "At a charge of +1, it has 4 O at 2.57 to 2.69 Å, 3 Rb at 2.81 Å and 1 Y at 2.96 Å, and 2 Rb atoms have moved 0.7 to 0.9 Å away from it. At a charge of 0 the defect has the localised electron. 32% of its orbital is on one Y, with 39% in all on three Rb nearby. The Y's 6 bonds to O, of 2.23 to 2.40 Å, lengthen by between 0.02 and 0.19 Å. The Y moves 0.23 Å relative to those neighbours.", "The following capture's numbers are only for information, and aren't settled, since the energy of one of its two charges isn't. At a charge of 0 the defect can capture a hole from the valence-band top, which frees 4.89 eV. The atoms then move, by 3.5 amu^½ Å in mass-weighted distance, and give 1.06 eV to phonons, so the emission peaks at 3.84 eV. Of that relaxation, 0.44 eV is the correction for the cell's size, mostly for the ions' polarisation beyond it. The motion and its forces are only those within the cell. By the forces that set off that motion, the phonons' mean energy is 43 meV, and so the Huang–Rhys factor is 24. That makes the band 0.50 eV wide at half its height in the cold, and 0.61 eV at 300 K. The two states' parabolas cross 3.5 eV up, which is the classical barrier to capture without light. Any error in HSE06's gap passes into these energies.", "At a charge of 0 the electron is loosely trapped. In our tests such ones came out up to 1.1 eV deeper than in HSE06, so that charge's energy and levels aren't settled.", "These numbers aren't settled, and are only for information. With the Fermi level at the valence-band top, the formation energy came out at 5.81 eV at a charge of 0. A localised carrier's energy is from an orbital of the distorted cell without it, and moves with its band edge from r²SCAN to HSE06. Counted from the valence-band top, the runs put the level (+1/0) at 4.89 eV.", "Another form of this crystal is 2 meV per atom lower, so this one may be unstable to a distortion that this supercell can't hold."]}, "run_times": {"this_property": ["Our DFT code, r²SCAN single point (4 atoms, 196 k-points): 5 s on 4 vCPUs (AMD EPYC).", "Our DFT code, HSE06 single point with band energies (4 atoms, 81 k-points, bands at 2 k-points): 13 s on 16 vCPUs (AMD EPYC).", "Our DFT code, r²SCAN single point with band energies (4 atoms, 432 k-points, bands at 4 k-points): 6 s on 4 vCPUs (AMD EPYC).", "Our DFT code, r²SCAN DFPT Γ-point phonons, permittivity and Born charges with their ground state (4 atoms, 196 k-points, further k-points of its own for the field's response): 11 s on 4 vCPUs (AMD EPYC 9R45).", "pydefect, finite-size charge corrections, 10 runs: 2 s each on 4 vCPUs, summing to 20 s.", "Our DFT code, r²SCAN single point, 4 runs (1 k-point): from 10 s (49 atoms, charged cell) to 92 s (49 atoms, spin-polarised) on 4 vCPUs (Intel Xeon), summing to 2.6 min.", "Our DFT code, r²SCAN single point with band energies (4 atoms, 432 k-points, bands at 22 k-points): 14 s on 4 vCPUs (Intel Xeon).", "Its runs, timed or not, include those on the perfect crystal, and any on an element, but not those behind its hull of competing phases."]}}